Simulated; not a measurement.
{"what": "The passage of one In atom through monolayer 1T-PtS₂ with two S vacancies, one in each face and as close as they can be.", "series": ["Metals through monolayer 1T-PtS₂ with two S vacancies, one in each face and as close as they can be (the metal changes)", "In through openings in monolayer 1T-PtS₂ (the opening changes)", "In through sheets with two chalcogen vacancies, one in each face and as close as they can be (the sheet changes)"], "method": "Plane-wave PAW DFT in our DFT code, with a smooth cutoff about 570 eV, Gaussian smearing of 0.01 eV, a dipole correction and a search for lower electronic states at each minimum and top. Structures, and every value that names no other method, are from r²SCAN+rVV10 on Γ alone, at its own lattice constant. The values of HSE06+rVV10, rev-vdW-DF2, RPBE are single points at those structures, and not their own minima or saddles. HSE06's rVV10 has our DFT code's own fitted damping. RPBE has no dispersion. Each value under energies includes the change that r²SCAN+rVV10 gave on a Γ-centred 3×3 k-mesh. The periodic cell is neutral, with one guest, and the sheet free-standing, with no substrate, metal film or field. Energies are static, with no zero-point or thermal terms, and with collinear spin and no spin–orbit coupling.", "search": "The learned potential PET-MAD-S 1.6 proposed the structures: it dropped the atom on up to ten spots of each face (or of one, where they're alike) and put it at 16 random places in the sheet, all within 3.3 Å of the defect's middle, and relaxed 15 ways through, of which 2 had their minima relaxed in DFT. The minima and tops given here were then relaxed in r²SCAN+rVV10, with every atom free and the cell fixed, the tops by a climbing elastic band. The atom was also dropped into the widest channel in r²SCAN+rVV10 itself. The path is the lowest over all those hops, which may be joined through copies by symmetry. Hops that looked far lower than the highest weren't climbed. No path was tried on which the atom stays behind in place of one of the sheet's, so a lower route may exist.", "lab_check": "The barriers are unchecked, as we found no measured one for a metal's passage through a known opening. Against related measurements, mostly on supported sheets or bulk crystals, r²SCAN+rVV10 missed two of our marks. Taking a top under the free atom's energy plus 0.3 eV as passable, it gave 4 of 5 reported outcomes (3 of them inferred with DFT's help), but not the only one that was blocked, Au at bilayer silica. For K on graphene it gave a binding 46% (0.46 eV) stronger, and a height just over 7% lower, than those on graphite, against marks of 25% and 7%. It met our marks on 6 bond lengths in graphene's holes (1.2% off on average; 4 are EXAFS fits of N-doped carbon powders) and on adatoms' sites and magnetism (5 of 6 right, but not Co's site).", "known_errors": "The search can miss a lower path or minimum. A second one, with other random starts and twice the effort, moved 5 of 58 random cases' barriers by over 0.1 eV: one down by 0.4 eV (53%), and four up by 8 to 14%. Another learned potential led DFT to a barrier over 0.1 eV lower in 2 of 27 (by 4 to 5%), and to such a deeper minimum in 1 of 28 (by 7% of its binding). Cells about twice as large moved 10 barriers by 0.05 eV on average (1.5% of their mean, but 45% of the smallest), and their binding energies by up to 7%, though the cases that depend most on the k-mesh weren't among them. In 4 cases VASP, on the same structures, differed by up to 0.02 eV in the barrier (at most 8%) and up to 0.13 eV in the binding energy (29% of that one).", "definitions": "A minimum counts if the guest has pulled none of the sheet's atoms from its place and lies within 4.1 Å of the defect's axis, or else only where no other was found. A landing is the lowest such one that an atom dropped from that side relaxed into, which can lie within the sheet, or at which the proposed paths stopped at over 1.8 Å from the middle on that side, if the way from there has the same top. A barrier is the path's top over that landing, so it leaves out the energy to get away again afterwards. The binding energy is the free atom's and the empty sheet's, less that of the deepest minimum that counts, which needn't lie on the path. A height is over the sheet's middle plane, as that lies about the atom. The solid metal is tetragonal In.", "empty_sheet": {"cell": "Pt16S30", "unstrained_lattice_constant_A": 3.524, "faces_are_alike": true, "widest_straight_channel_radius_to_the_nuclei_A": 1.9, "cell_moment_muB": {"r²SCAN+rVV10": 0.0, "HSE06+rVV10": 0.0, "rev-vdW-DF2": 0.0, "RPBE": 0.0}, "highest_filled_and_lowest_empty_level_from_the_upper_vacuum_eV": {"r²SCAN+rVV10": [-6.14, -5.29], "HSE06+rVV10": [-6.33, -5.17]}, "about": "This is the lowest form that was found from starts near the plain cut. One whose atoms have hopped to other sites could be lower.", "largest_move_as_the_opening_relaxed_A": 0.17}, "free_atom_moment_muB": {"r²SCAN+rVV10": 1.0, "HSE06+rVV10": 1.0, "rev-vdW-DF2": 1.0, "RPBE": 1.0}, "energies": {"barrier_from_above_eV": {"r²SCAN+rVV10": 1.43, "HSE06+rVV10": 1.38, "rev-vdW-DF2": 1.71, "RPBE": 1.91}, "binding_energy_eV": {"r²SCAN+rVV10": 3.17, "HSE06+rVV10": 3.31, "rev-vdW-DF2": 2.94, "RPBE": 2.27}, "top_over_the_free_atom_eV": {"r²SCAN+rVV10": -1.74, "HSE06+rVV10": -1.93, "rev-vdW-DF2": -1.22, "RPBE": -0.37}, "deepest_minimum_over_the_solid_metal_eV": {"r²SCAN+rVV10": -0.52}, "top_over_the_solid_metal_eV": {"r²SCAN+rVV10": 0.9}}, "agreement": {"barrier_from_above": "The 4 functionals span 0.53 eV (37% of r²SCAN+rVV10's value), and agree on the sign.", "binding_energy": "The 4 functionals span 1.04 eV (33% of r²SCAN+rVV10's value), and agree on the sign.", "top_over_the_free_atom": "The 4 functionals span 1.56 eV (90% of r²SCAN+rVV10's value), and agree on the sign."}, "rates": {"about": "log₁₀ of the passages a second of an atom at the upper landing, by Arrhenius's law with an assumed, and not calculated, attempt frequency of 10¹³ per second. It leaves out getting away on the far side, and the atom's leaving by easier ways.", "at_100_C": {"r²SCAN+rVV10": -6.3, "HSE06+rVV10": -5.6, "rev-vdW-DF2": -10.1, "RPBE": -12.8, "spread_in_decades": 7.2}, "at_400_C": {"r²SCAN+rVV10": 2.3, "HSE06+rVV10": 2.7, "rev-vdW-DF2": 0.2, "RPBE": -1.3, "spread_in_decades": 4.0}}, "landing_from_above": {"height_A": 2.49, "nearest_neighbours_A": {"Pt": [2.98, 2.98]}, "guest_hirshfeld_moment_muB": 0.01, "guest_bader_charge_e": 0.6, "largest_move_of_a_sheet_atom_A": 0.08, "cell_moment_muB": {"r²SCAN+rVV10": 1.0, "HSE06+rVV10": 1.0, "rev-vdW-DF2": 1.0, "RPBE": 1.0}, "highest_filled_and_lowest_empty_level_from_the_upper_vacuum_eV": {"r²SCAN+rVV10": [-5.54, -4.94], "HSE06+rVV10": [-5.97, -4.73]}}, "top_of_the_path": {"height_A": 1.23, "nearest_neighbours_A": {"Pt": [2.57, 2.6, 2.83]}, "guest_hirshfeld_moment_muB": 0.01, "guest_bader_charge_e": 0.96, "sheet_bonds_opened": ["Pt–S from 2.35 to 2.92 Å"], "largest_move_of_a_sheet_atom_A": 0.95, "cell_moment_muB": {"r²SCAN+rVV10": 1.0, "HSE06+rVV10": 1.0, "rev-vdW-DF2": 1.0, "RPBE": 1.0}, "highest_filled_and_lowest_empty_level_from_the_upper_vacuum_eV": {"r²SCAN+rVV10": [-5.52, -5.11], "HSE06+rVV10": [-5.84, -5.02]}, "energy_of_bending_the_sheet_alone_eV": 2.29}, "path": {"about": "From above to below, in r²SCAN+rVV10, without the finer mesh. Energies count from the landing from above, and the images' include the smearing's entropy.", "steps": [{"minimum_eV": 0.0, "height_A": 2.49, "nearest_neighbours_A": {"Pt": [2.98, 2.98]}}, {"hop": "climbed", "top_eV": 1.35, "images_height_A": [2.49, 1.87, 1.45, 1.23, 1.1, 0.73], "images_eV": [0.0, 0.34, 0.52, 1.35, 0.72, 0.41], "images_cell_moment_muB": [1.0, 1.0, 1.0, 1.0, 1.0, 1.0]}, {"minimum_eV": 0.41, "height_A": 0.73, "nearest_neighbours_A": {"S": [2.52], "Pt": [2.58, 2.63]}}, {"hop": "climbed", "top_eV": 1.34, "images_height_A": [0.73, -0.09, -0.7, -1.23, -1.62, -1.6, -1.99, -2.49], "images_eV": [0.41, 0.58, 0.88, 1.2, 1.34, 0.48, 0.27, 0.0], "images_cell_moment_muB": [1.0, 1.0, 1.0, 1.0, 1.0, 1.0, 1.0, 1.0]}, {"minimum_eV": 0.0, "height_A": -2.49, "nearest_neighbours_A": {"Pt": [2.98, 2.98]}}], "crosses_this_far_from_the_axis_A": 0.8}, "structures": {"about": "Cartesian positions in Å, from r²SCAN+rVV10, of the guest and of 24 of the sheet's atoms about its way.", "cell": [[14.094, 0.0, 0.0], [-7.047, 12.206, 0.0], [0.0, 0.0, 16.0]], "empty": ["Pt -0.80 1.38 0.00", "Pt -2.62 4.54 0.00", "S -0.84 3.47 1.19", "S -2.58 2.47 -1.19", "Pt 0.80 -1.38 0.00", "S 2.58 -2.47 1.19", "S 0.84 -3.47 -1.19", "Pt 2.59 1.50 -0.08", "S 4.33 0.50 1.22", "S 2.55 -0.49 -1.29", "Pt 0.87 4.53 -0.05", "S 2.60 3.50 1.22", "S 0.85 2.45 -1.29", "S -0.89 5.57 -1.29", "Pt 4.35 -1.51 -0.05", "S 4.42 2.55 -1.22", "S -4.42 -2.55 1.22", "Pt -4.35 1.51 0.05", "S -2.55 0.49 1.29", "S -4.33 -0.50 -1.22", "Pt -0.87 -4.53 0.05", "Pt -2.59 -1.50 0.08", "S -0.85 -2.45 1.29", "S -2.60 -3.50 -1.22"], "landing_from_above": ["In 0.56 0.32 2.47", "Pt -0.75 1.38 0.01", "Pt -2.63 4.54 0.00", "S -0.85 3.53 1.21", "S -2.64 2.51 -1.22", "Pt 0.82 -1.34 0.02", "S 2.63 -2.50 1.21", "S 0.85 -3.54 -1.22", "Pt 2.58 1.49 -0.09", "S 4.33 0.49 1.23", "S 2.56 -0.50 -1.29", "Pt 0.87 4.54 -0.05", "S 2.59 3.50 1.23", "S 0.85 2.47 -1.29", "S -0.89 5.57 -1.29", "Pt 4.36 -1.52 -0.05", "S 4.41 2.55 -1.21", "S -4.42 -2.55 1.22", "Pt -4.37 1.52 0.05", "S -2.54 0.49 1.26", "S -4.34 -0.49 -1.22", "Pt -0.87 -4.54 0.05", "Pt -2.60 -1.50 0.07", "S -0.85 -2.45 1.26", "S -2.60 -3.51 -1.23"], "top_of_the_path": ["In 0.16 0.61 1.16", "Pt -1.00 1.98 -0.72", "Pt -2.68 4.61 -0.10", "S -0.88 3.52 0.98", "S -3.07 2.69 -1.56", "Pt 0.85 -1.68 0.20", "S 2.72 -2.61 1.38", "S 0.86 -3.62 -1.24", "Pt 2.62 1.51 0.11", "S 4.39 0.48 1.37", "S 2.54 -0.55 -1.06", "Pt 0.92 4.60 -0.09", "S 2.62 3.59 1.24", "S 1.08 2.55 -1.35", "S -0.88 5.64 -1.34", "Pt 4.39 -1.54 0.09", "S 4.50 2.53 -1.23", "S -4.43 -2.58 1.29", "Pt -4.40 1.53 0.01", "S -2.51 0.48 1.29", "S -4.32 -0.52 -1.19", "Pt -0.89 -4.62 0.02", "Pt -2.57 -1.55 0.10", "S -0.91 -2.65 1.34", "S -2.61 -3.52 -1.20"]}, "run_times": ["relaxation with r²SCAN+rVV10 in our DFT code (3 atoms): 8 s on 8 vCPUs (AMD EPYC).", "starting structures, relaxed by the learned potential PET-MAD-S 1.6 (46 atoms): 41 s on 4 vCPUs (AMD EPYC).", "r²SCAN+rVV10 relaxations in our DFT code, with searches for lower electronic states, 25 runs (46 to 47 atoms): 76 to 447 s each on 16 vCPUs (AMD EPYC, Intel Xeon).", "a search for resting places and paths, by the learned potential PET-MAD-S 1.6 (47 atoms): 482 s on 8 vCPUs (AMD EPYC).", "r²SCAN+rVV10 climbing elastic band in our DFT code, with a search for lower electronic states at its top, 5 runs (47 atoms): 548 to 1,804 s each on 16 vCPUs (Intel Xeon).", "single points in our DFT code, with searches for lower electronic states, by r²SCAN+rVV10, rev-vdW-DF2, RPBE, 4 runs (1 to 47 atoms): 300 to 980 s each on 16 vCPUs (AMD EPYC, Intel Xeon).", "HSE06+rVV10 single point in our DFT code, started from r²SCAN+rVV10's, with searches for lower electronic states, 2 runs (47 atoms): 47 to 59 s each on one H100.", "single points in our DFT code, with searches for lower electronic states, by r²SCAN+rVV10 (46 atoms): 370 s on 16 vCPUs (Intel Xeon).", "HSE06+rVV10 single point in our DFT code, started from r²SCAN+rVV10's, with searches for lower electronic states, 2 runs (1 to 46 atoms): 29 to 42 s each on one H200.", "r²SCAN+rVV10 relaxation of the solid metal in our DFT code (1 atoms): 37 s on 8 vCPUs (AMD EPYC)."]}